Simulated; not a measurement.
{"formula": "KFeMo2O8", "space_group": "C2/c", "property": "infrared spectrum", "method": {"name": "r²SCAN+U (U = 2.5 eV on Fe and 2.7 eV on Mo), from the harmonic vibrations at Γ and the Born charges, with those charges from Berry phases, and with the electronic permittivity in HSE06", "program": "dft", "known_error": "In our tests of r²SCAN on 200 measured infrared and Raman lines of 41 crystals, half of the frequencies were within 1.6% and nine in ten within 7%, soft ones worst, but no intensity was compared with a measurement; none of those tests was on a magnet."}, "notes": ["In our tests HSE06's electronic permittivity was 5% below the measured one in MnO, and 7 to 25% below PBEsol+U's in four oxides.", "By symmetry, the optical modes are 16Ag + 17Bg, seen in Raman spectra alone; and 18Au + 18Bu, seen in infrared spectra alone.", "Only a few kinds of bond are examined in naming a mode's motion, so it may also stretch others.", "The lines are at their harmonic, transverse frequencies. Stability away from Γ wasn't calculated. Intensities are areas, averaged over directions and for a mole of the formula as it's written. A relative one has the largest as 100, and is null where symmetry forbids the line. Brackets give the direction of the field that is absorbed. Only the main shares of the kinetic energy are given.", "The remaining notes are on the crystal's structure and ground state.", "In our tests on oxides, the gap in r²SCAN with a U missed measured ones by 0.5 eV on average, and was about as often too wide as too narrow.", "r²SCAN+U can choose the wrong magnetic order, or give one to a crystal that really has none."], "caution": "Some of these results are doubtful; see the notes after them.", "values": {"infrared_active_lines": 36, "strongest_line_cm-1": 780, "its_intensity_km_per_mol": 2179, "total_intensity_km_per_mol": 11650, "highest_polar_longitudinal_frequency_cm-1": 981, "lines": [{"frequency_cm-1": 40, "symmetry": "Au (∥ b)", "relative_intensity": 0, "raman_active": false, "kinetic_energy": "Mo 50%, O 34%, Fe 15%", "motion": "shifts MoO₄ groups"}, {"frequency_cm-1": 41, "symmetry": "Bu (⊥ b)", "relative_intensity": 0, "raman_active": false, "kinetic_energy": "Mo 49%, O 33%, Fe 17%", "motion": "shifts MoO₄ groups"}, {"frequency_cm-1": 44, "symmetry": "Au (∥ b)", "relative_intensity": 0, "raman_active": false, "kinetic_energy": "Mo 53%, O 33%", "motion": "shifts MoO₄ groups"}, {"frequency_cm-1": 48, "symmetry": "Bg", "relative_intensity": null, "raman_active": true, "kinetic_energy": "O 50%, K 29%, Mo 21%"}, {"frequency_cm-1": 51, "symmetry": "Ag", "relative_intensity": null, "raman_active": true, "kinetic_energy": "O 67%, Mo 27%"}, {"frequency_cm-1": 59, "symmetry": "Bg", "relative_intensity": null, "raman_active": true, "kinetic_energy": "O 93%", "motion": "turns MoO₄ groups"}, {"frequency_cm-1": 62, "symmetry": "Ag", "relative_intensity": null, "raman_active": true, "kinetic_energy": "O 78%, Mo 18%", "motion": "turns MoO₄ groups"}, {"frequency_cm-1": 65, "symmetry": "Ag", "relative_intensity": null, "raman_active": true, "kinetic_energy": "O 71%, Mo 18%", "motion": "turns MoO₄ groups"}, {"frequency_cm-1": 70, "symmetry": "Bg", "relative_intensity": null, "raman_active": true, "kinetic_energy": "O 67%, Mo 32%"}, {"frequency_cm-1": 94, "symmetry": "Bu (⊥ b)", "relative_intensity": 0, "raman_active": false, "kinetic_energy": "K 83%"}, {"frequency_cm-1": 106, "symmetry": "Bg", "relative_intensity": null, "raman_active": true, "kinetic_energy": "K 63%, O 25%"}, {"frequency_cm-1": 108, "symmetry": "Ag", "relative_intensity": null, "raman_active": true, "kinetic_energy": "K 48%, O 32%, Mo 21%"}, {"frequency_cm-1": 112, "symmetry": "Au (∥ b)", "relative_intensity": 0, "raman_active": false, "kinetic_energy": "K 79%"}, {"frequency_cm-1": 122, "symmetry": "Bu (⊥ b)", "relative_intensity": 1, "raman_active": false, "kinetic_energy": "O 71%, K 23%", "motion": "turns MoO₄ groups"}, {"frequency_cm-1": 133, "symmetry": "Au (∥ b)", "relative_intensity": 0, "raman_active": false, "kinetic_energy": "O 93%", "motion": "turns MoO₄ groups"}, {"frequency_cm-1": 134, "symmetry": "Bg", "relative_intensity": null, "raman_active": true, "kinetic_energy": "O 69%, Mo 29%", "motion": "shifts MoO₄ groups"}, {"frequency_cm-1": 136, "symmetry": "Bu (⊥ b)", "relative_intensity": 1, "raman_active": false, "kinetic_energy": "O 70%, K 23%", "motion": "turns MoO₄ groups"}, {"frequency_cm-1": 138, "symmetry": "Ag", "relative_intensity": null, "raman_active": true, "kinetic_energy": "O 45%, Mo 30%, K 25%", "motion": "shifts MoO₄ groups"}, {"frequency_cm-1": 142, "symmetry": "Au (∥ b)", "relative_intensity": 0, "raman_active": false, "kinetic_energy": "O 92%", "motion": "turns MoO₄ groups"}, {"frequency_cm-1": 143, "symmetry": "Bg", "relative_intensity": null, "raman_active": true, "kinetic_energy": "K 48%, Mo 30%, O 22%"}, {"frequency_cm-1": 153, "symmetry": "Bg", "relative_intensity": null, "raman_active": true, "kinetic_energy": "K 41%, O 32%, Mo 27%"}, {"frequency_cm-1": 156, "symmetry": "Bu (⊥ b)", "relative_intensity": 2, "raman_active": false, "kinetic_energy": "O 66%, K 29%", "motion": "turns MoO₄ groups"}, {"frequency_cm-1": 157, "symmetry": "Ag", "relative_intensity": null, "raman_active": true, "kinetic_energy": "O 69%, Mo 25%"}, {"frequency_cm-1": 179, "symmetry": "Au (∥ b)", "relative_intensity": 0, "raman_active": false, "kinetic_energy": "O 90%", "motion": "turns MoO₄ groups"}, {"frequency_cm-1": 187, "symmetry": "Ag", "relative_intensity": null, "raman_active": true, "kinetic_energy": "Mo 52%, O 48%"}, {"frequency_cm-1": 191, "symmetry": "Bu (⊥ b)", "relative_intensity": 0, "raman_active": false, "kinetic_energy": "O 70%, K 19%", "motion": "turns MoO₄ groups"}, {"frequency_cm-1": 207, "symmetry": "Bg", "relative_intensity": null, "raman_active": true, "kinetic_energy": "O 52%, Mo 34%"}, {"frequency_cm-1": 229, "symmetry": "Au (∥ b)", "relative_intensity": 32, "raman_active": false, "kinetic_energy": "Fe 70%, O 21%"}, {"frequency_cm-1": 233, "symmetry": "Bu (⊥ b)", "relative_intensity": 35, "raman_active": false, "kinetic_energy": "Fe 71%, O 24%"}, {"frequency_cm-1": 237, "symmetry": "Au (∥ b)", "relative_intensity": 0, "raman_active": false, "kinetic_energy": "Fe 63%, O 30%"}, {"frequency_cm-1": 238, "symmetry": "Bu (⊥ b)", "relative_intensity": 1, "raman_active": false, "kinetic_energy": "Fe 62%, O 28%"}, {"frequency_cm-1": 269, "symmetry": "Au (∥ b)", "relative_intensity": 9, "raman_active": false, "kinetic_energy": "Fe 49%, O 30%, Mo 21%"}, {"frequency_cm-1": 270, "symmetry": "Bu (⊥ b)", "relative_intensity": 2, "raman_active": false, "kinetic_energy": "Fe 54%, O 25%, Mo 20%"}, {"frequency_cm-1": 298, "symmetry": "Au (∥ b)", "relative_intensity": 0, "raman_active": false, "kinetic_energy": "O 92%", "motion": "bends MoO₄ groups"}, {"frequency_cm-1": 300, "symmetry": "Bu (⊥ b)", "relative_intensity": 9, "raman_active": false, "kinetic_energy": "O 89%", "motion": "bends MoO₄ groups"}, {"frequency_cm-1": 307, "symmetry": "Bu (⊥ b)", "relative_intensity": 0, "raman_active": false, "kinetic_energy": "O 95%", "motion": "bends MoO₄ groups"}, {"frequency_cm-1": 310, "symmetry": "Au (∥ b)", "relative_intensity": 4, "raman_active": false, "kinetic_energy": "O 93%", "motion": "bends MoO₄ groups"}, {"frequency_cm-1": 330, "symmetry": "Bg", "relative_intensity": null, "raman_active": true, "kinetic_energy": "O 77%, Mo 23%", "motion": "bends MoO₄ groups"}, {"frequency_cm-1": 331, "symmetry": "Ag", "relative_intensity": null, "raman_active": true, "kinetic_energy": "O 78%, Mo 22%", "motion": "bends MoO₄ groups"}, {"frequency_cm-1": 340, "symmetry": "Bg", "relative_intensity": null, "raman_active": true, "kinetic_energy": "O 95%", "motion": "bends MoO₄ groups"}, {"frequency_cm-1": 341, "symmetry": "Ag", "relative_intensity": null, "raman_active": true, "kinetic_energy": "O 100%", "motion": "bends MoO₄ groups"}, {"frequency_cm-1": 343, "symmetry": "Ag", "relative_intensity": null, "raman_active": true, "kinetic_energy": "O 86%", "motion": "bends MoO₄ groups"}, {"frequency_cm-1": 345, "symmetry": "Bg", "relative_intensity": null, "raman_active": true, "kinetic_energy": "O 92%", "motion": "bends MoO₄ groups"}, {"frequency_cm-1": 348, "symmetry": "Ag", "relative_intensity": null, "raman_active": true, "kinetic_energy": "O 90%", "motion": "bends MoO₄ groups"}, {"frequency_cm-1": 349, "symmetry": "Bg", "relative_intensity": null, "raman_active": true, "kinetic_energy": "O 91%", "motion": "bends MoO₄ groups"}, {"frequency_cm-1": 351, "symmetry": "Au (∥ b)", "relative_intensity": 0, "raman_active": false, "kinetic_energy": "O 72%, Mo 22%", "motion": "bends MoO₄ groups"}, {"frequency_cm-1": 351, "symmetry": "Bu (⊥ b)", "relative_intensity": 7, "raman_active": false, "kinetic_energy": "O 72%", "motion": "bends MoO₄ groups"}, {"frequency_cm-1": 371, "symmetry": "Bu (⊥ b)", "relative_intensity": 6, "raman_active": false, "kinetic_energy": "O 70%, Mo 18%", "motion": "bends MoO₄ groups"}, {"frequency_cm-1": 378, "symmetry": "Ag", "relative_intensity": null, "raman_active": true, "kinetic_energy": "O 97%", "motion": "bends MoO₄ groups"}, {"frequency_cm-1": 382, "symmetry": "Au (∥ b)", "relative_intensity": 1, "raman_active": false, "kinetic_energy": "O 74%, Mo 15%", "motion": "bends MoO₄ groups"}, {"frequency_cm-1": 383, "symmetry": "Bg", "relative_intensity": null, "raman_active": true, "kinetic_energy": "O 95%", "motion": "bends MoO₄ groups"}, {"frequency_cm-1": 403, "symmetry": "Bu (⊥ b)", "relative_intensity": 10, "raman_active": false, "kinetic_energy": "O 76%", "motion": "bends MoO₄ groups"}, {"frequency_cm-1": 426, "symmetry": "Au (∥ b)", "relative_intensity": 2, "raman_active": false, "kinetic_energy": "O 66%, Fe 31%"}, {"frequency_cm-1": 761, "symmetry": "Bg", "relative_intensity": null, "raman_active": true, "kinetic_energy": "O 79%, Mo 21%", "motion": "stretches Mo–O antisymmetrically"}, {"frequency_cm-1": 761, "symmetry": "Ag", "relative_intensity": null, "raman_active": true, "kinetic_energy": "O 79%, Mo 21%", "motion": "stretches Mo–O antisymmetrically"}, {"frequency_cm-1": 780, "symmetry": "Bu (⊥ b)", "relative_intensity": 100, "raman_active": false, "kinetic_energy": "O 79%, Mo 21%", "motion": "stretches Mo–O antisymmetrically"}, {"frequency_cm-1": 780, "symmetry": "Au (∥ b)", "relative_intensity": 59, "raman_active": false, "kinetic_energy": "O 79%, Mo 21%", "motion": "stretches Mo–O antisymmetrically"}, {"frequency_cm-1": 781, "symmetry": "Bg", "relative_intensity": null, "raman_active": true, "kinetic_energy": "O 79%, Mo 21%", "motion": "stretches Mo–O antisymmetrically"}, {"frequency_cm-1": 781, "symmetry": "Ag", "relative_intensity": null, "raman_active": true, "kinetic_energy": "O 79%, Mo 21%", "motion": "stretches Mo–O antisymmetrically"}, {"frequency_cm-1": 803, "symmetry": "Au (∥ b)", "relative_intensity": 93, "raman_active": false, "kinetic_energy": "O 80%, Mo 19%", "motion": "stretches Mo–O antisymmetrically"}, {"frequency_cm-1": 803, "symmetry": "Bu (⊥ b)", "relative_intensity": 63, "raman_active": false, "kinetic_energy": "O 80%, Mo 19%", "motion": "stretches Mo–O antisymmetrically"}, {"frequency_cm-1": 878, "symmetry": "Bu (⊥ b)", "relative_intensity": 88, "raman_active": false, "kinetic_energy": "O 83%, Mo 17%", "motion": "stretches Mo–O antisymmetrically"}, {"frequency_cm-1": 949, "symmetry": "Au (∥ b)", "relative_intensity": 0, "raman_active": false, "kinetic_energy": "O 80%, Mo 20%", "motion": "stretches Mo–O antisymmetrically"}, {"frequency_cm-1": 949, "symmetry": "Ag", "relative_intensity": null, "raman_active": true, "kinetic_energy": "O 81%, Mo 19%", "motion": "stretches Mo–O antisymmetrically"}, {"frequency_cm-1": 964, "symmetry": "Au (∥ b)", "relative_intensity": 3, "raman_active": false, "kinetic_energy": "O 99%", "motion": "stretches Mo–O symmetrically"}, {"frequency_cm-1": 969, "symmetry": "Bu (⊥ b)", "relative_intensity": 0, "raman_active": false, "kinetic_energy": "O 97%", "motion": "stretches Mo–O symmetrically"}, {"frequency_cm-1": 970, "symmetry": "Bg", "relative_intensity": null, "raman_active": true, "kinetic_energy": "O 85%, Mo 15%", "motion": "stretches Mo–O antisymmetrically"}, {"frequency_cm-1": 974, "symmetry": "Ag", "relative_intensity": null, "raman_active": true, "kinetic_energy": "O 100%", "motion": "stretches Mo–O symmetrically"}, {"frequency_cm-1": 975, "symmetry": "Bg", "relative_intensity": null, "raman_active": true, "kinetic_energy": "O 97%", "motion": "stretches Mo–O symmetrically"}]}, "structure": {"cell": {"a": 9.866, "b": 5.606, "c": 14.361, "beta": 90.8}, "sites": [["K", "4e", 0, 0.0542, 0.25], ["Fe", "4a", 0, 0, 0], ["Mo", "8f", 0.1711, 0.4779, 0.6186], ["O", "8f", 0.0766, 0.2097, 0.5998], ["O", "8f", 0.0924, 0.2795, 0.0601], ["O", "8f", 0.1584, 0.0596, 0.4185], ["O", "8f", 0.1729, 0.4592, 0.2359]], "relaxed_in": "r²SCAN+U (U = 2.5 eV on Fe and 2.7 eV on Mo)", "starting_structure": "a calculated one from the Materials Project"}, "ground_state": {"method": "r²SCAN+U", "program": "dft", "energy_above_hull_meV_per_atom": 0, "magnetic_order": "antiferromagnetic"}, "notes_on_the_results": {"notes": ["The second strongest line, at 803 cm⁻¹, is 93% as strong as the strongest, so a small error could make them change places.", "The Born charges, as means over directions and each element's atoms, are 1.24 for K, 5.10 for Fe, 4.37 for Mo and −1.88 for O. A line's dipole needn't follow from the mean Born charges, since their principal values run from −4.53 to −0.62 for O.", "The remaining notes are on the crystal's structure and ground state.", "The crystal's relaxation began in space group P-3c1 with 24 atoms in the primitive cell, and didn't keep that symmetry."]}, "run_times": {"this_property": ["r²SCAN+U finite-difference Γ-point phonons with their ground state (48 atoms, 24 k-points, spin-polarised): 31 min on 16 vCPUs (Intel Xeon).", "r²SCAN+U single point with Berry-phase polarisation, 37 runs (48 atoms, 30 k-points, spin-polarised): 13 s to 2.2 min each on 16 vCPUs, summing to 40 min.", "HSE06 single point (48 atoms, 6 k-points, spin-polarised): 80 s on 16 vCPUs (Intel Xeon).", "HSE06 DFPT permittivity and Born charges with their ground state (48 atoms, 6 k-points, further k-points of its own for the field's response, spin-polarised): 11 min on 32 vCPUs (Intel Xeon).", "Together these used 25 vCPU-hours."]}}